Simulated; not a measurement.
{"step": "TiBr* → Ti* + Br*", "face": "C54-TiSi₂(111)", "about": "Part of a network of reactions for the thermal atomic layer deposition of TiSi2 on itself. The slab was cut from the crystal at rev-vdW-DF2's lattice (a = 4.805, b = 8.267, c = 8.541 Å), and is 6.9 Å thick, with its lowest 42% of atoms held and Si outermost. In rev-vdW-DF2 it had the lowest surface energy of 26 endings of 9 low-index faces that aren't polar, each in its smallest cell, at chemical potentials midway between those of the film's equilibria with its two neighbouring solids. In rev-vdW-DF2's tests of this slab with Cl, CO and an adatom, a finer k-mesh than the energies' moved an energy of adsorption by up to 0.01 eV (1.1%), a wider cell (where the site was the same) by 0.006 eV (0.5%), and more held layers by 0.04 eV (3.5%), where the percentages are of those energies' mean size. The film is taken to be this form of the crystal, though it may grow in another, or be amorphous.", "method": "Plane-wave PAW DFT in our DFT code. rev-vdW-DF2 made the structures and vibrations, from starts that learned potentials proposed, and r²SCAN+rVV10, optB88-vdW and RPBE are single points on those structures. optB88-vdW is close kin to rev-vdW-DF2, so their agreement shows little, and RPBE has no dispersion, so it binds large fragments too weakly. A star marks what is adsorbed. Each fragment is alone in its cell on a clean face, where a film that grows is crowded and rough. Energies are electronic, with no zero-point energy unless they say so. The slab is Ti24Si48, with its lowest 30 atoms held, in a cell of 1.36 nm² by 22.5 Å, with a dipole correction. Its k-mesh is 2×2 shifted for structures and 3×3 for energies, which are extrapolated from a Gaussian smearing of 0.2 eV. Each energy had a search for lower electronic states. rev-vdW-DF2's also tested for a magnet, and the other methods have spin only where it found one. Wavenumbers are with the slab held still, so by the reduced mass the stretch of a bond to one of its atoms is too low, by up to about half where that atom is much the lighter. Reactants and products are each at their lowest found, and apart, from runs that aren't among those timed here. Atoms count as bonded within 1.22 times the sum of their covalent radii plus 0.1 Å, and hollows of different stacking aren't told apart.", "search": "The learned potential PET-MAD began 18 scans and 40 guesses with the bonds half made, and refined the lowest, which it also tried at 24 other places. Another learned potential climbed from 32 copies of the lowest tops. DFT tried 3 of the lowest paths, and a lower one may exist. Moves between sites and conformers are taken to be faster than the step. One calculator jumped between all these structures, which is the likely cause of any warning on its trajectory's energy.", "known_errors": ["Against 15 barriers of small molecules on Ru, Rh, Ir and NiAl, derived from measurements (three are those of functionals that match molecular beams, one of them RPBE), the mean absolute error was 0.41 eV (46% of the mean size) in rev-vdW-DF2, 0.50 (55%) in r²SCAN+rVV10, 0.35 (39%) in optB88-vdW and 0.16 (18%) in RPBE. On average rev-vdW-DF2 put the 7 from the gas 0.56 eV (77%) too low, the 5 splittings on the surface 0.29 eV (31%) too low and the 3 recombinations 0.28 eV (22%) too high. In rev-vdW-DF2, 29 differences between them of over 0.2 eV (0.87 on average) were 58% off, and 86% had the right sign. So rev-vdW-DF2 missed our pass mark (0.2 eV and 25%, with differences under 50% off and 85% right in sign). RPBE met it. Trends between faces are barely tested. No measured case had a halogen, a precursor or a large ligand, or was on Mo or a silicide.", "In all 26 whole reactions that were checked against tabulated enthalpies (of metal halides, carbonyls and RuO₄), all four methods put the way from the gaseous precursor to the film too far uphill, by a mean 1.6 to 1.9 eV a molecule (47% to 57% of the mean size). Their spread doesn't show this error, and how it's shared among the steps is unknown.", "A random 162 steps were searched again on PET-MAD alone, about three times as hard and from another seed. In rev-vdW-DF2 its top was over 0.1 eV lower (about 14% of a typical barrier) in 24, and that much higher in 11. Only 10 of the lower ones were converged saddles that lead to the products, and those were at most 0.5 eV lower.", "As a test of the program alone, VASP made r²SCAN+rVV10 single points on the same structures for 1099 steps of smaller fragments without spin. Its barriers differed from our DFT code's by a mean 0.004 eV (0.6% of their mean size), and by at most 0.03."], "outcome": "The top is a saddle that was converged on DFT's forces, with a negative curvature along its mode. DFT relaxations from its two sides gave the structures before and after it. Those could stop at 0.05 eV/Å, so either may be a shelf and no true minimum.", "top_above_the_reactants_eV": {"rev-vdW-DF2": 0.97, "r²SCAN+rVV10": 0.94, "optB88-vdW": 0.99, "RPBE": 0.97, "range": "0.05 eV, 5% of their mean size (0.05 eV without RPBE)"}, "reaction_energy_eV": {"rev-vdW-DF2": 1.04, "r²SCAN+rVV10": 1.01, "optB88-vdW": 1.09, "RPBE": 1.14, "range": "0.13 eV, 12% of their mean size (0.08 eV without RPBE)", "signs": "agree"}, "rates": {"about": "By transition-state theory, at kT/h over the highest in free energy of the top and the two sides, with no tunnelling, diffusion or count of equivalent paths. Where two fragments meet, a constant is per site, and is to be multiplied by both coverages. The adsorbate's atoms vibrate harmonically on a rigid slab, with imaginary modes and those under 50 cm⁻¹ raised to that, which understates the entropy of what is loosely bound.", "°C": [200, 300, 400], "forward": {"rev-vdW-DF2_zero_point_change_to_the_top_eV": -0.01, "rev-vdW-DF2_prefactor_over_the_top_at_300_°C_per_s": "1.3e+12", "log10_rate_constant_per_s": {"rev-vdW-DF2": [1.9, 3.7, 4.9], "r²SCAN+rVV10": [2.1, 3.9, 5.1], "optB88-vdW": [1.4, 3.5, 4.8], "RPBE": [0.9, 3.1, 4.7], "range": [1.2, 0.8, 0.4], "range_without_RPBE": [0.7, 0.4, 0.3]}}, "backward": {"rev-vdW-DF2_zero_point_change_to_the_top_eV": 0.0, "rev-vdW-DF2_prefactor_over_the_top_at_300_°C_per_s": "1.4e+12", "log10_rate_constant_per_s": {"rev-vdW-DF2": [12.9, 12.8, 12.7], "r²SCAN+rVV10": [12.9, 12.8, 12.7], "optB88-vdW": [13.0, 13.0, 12.9], "RPBE": [13.0, 13.1, 13.1], "range": [0.1, 0.3, 0.4], "range_without_RPBE": [0.1, 0.2, 0.2]}}}, "in_rev-vdW-DF2": {"apart": {"TiBr*": "Ti to 4 Si and 2 Ti", "Ti*": "Ti to 4 Si and 2 Ti", "Br*": "Br to 1 Si and 1 Ti"}, "along_the_path": {"before": {"eV_against_the_top_on_the_structures_mesh": -0.97, "parting_Ti1–Br2_Å": 2.37, "bonded": "Ti to 4 Si and 2 Ti"}, "top": {"eV_against_the_top_on_the_structures_mesh": 0.0, "parting_Ti1–Br2_Å": 4.14, "bonded": "Ti to 4 Si and 2 Ti; Br to 1 Si"}, "after": {"eV_against_the_top_on_the_structures_mesh": -0.1, "parting_Ti1–Br2_Å": 4.4, "bonded": "Ti to 4 Si and 2 Ti; Br to 1 Si and 1 Ti"}}, "at_the_top": {"bonds_to_the_slab_Å": {"Ti1–Ti(s)": [2.53, 3.16], "Ti1–Si(s)": [2.55, 2.58, 2.61, 2.7], "Br2–Si(s)": [2.35]}, "bader_charge_e": 0.35, "bader_charges_e": {"Ti1": 0.98, "Br2": -0.63}, "work_function_eV": {"clean": 4.68, "with_it": 4.68}, "d_band_centre_of_the_bonded_atoms_when_clean_eV": 1.08, "moment_of_the_cell_μB": 0.56, "largest_move_of_a_slab_atom_Å": 0.32, "wavenumbers_cm-1": "17i 40 164 185 201 217", "structure_Å": "Ti1 0.00 0.00 0.55; Br2 1.24 -3.55 2.28; Ti(s) -0.23 0.14 -1.96; Ti(s) 2.69 -0.61 -0.99; Si(s) 1.59 1.69 -0.52; Si(s) -1.10 -2.08 -0.57; Si(s) -1.99 1.56 0.07; Si(s) 1.22 -2.39 0.25"}}, "notes": ["In rev-vdW-DF2, r²SCAN+rVV10, optB88-vdW, RPBE the top lies below the reactants or the products, so the barrier is only the rise to the higher of those."], "run_times": ["a search for a fragment's poses with the learned potential PET-MAD (74 atoms): 185 s on 16 vCPUs (AMD EPYC).", "a search for a step's saddles with the learned potential PET-MAD (74 atoms): 538 s on 16 vCPUs (AMD EPYC).", "rev-vdW-DF2 search for a saddle and its ends in our DFT code, with the learned potential PET-MAD choosing the steps, 2 runs (74 atoms): 698 to 1,045 s each on 16 vCPUs (AMD EPYC).", "rev-vdW-DF2 relaxation of a slab in our DFT code (72 atoms): 25 s on 16 vCPUs (AMD EPYC).", "rev-vdW-DF2 single point on a slab in our DFT code, with a search for lower electronic states, 3 runs (72 to 74 atoms): 15 to 267 s each on 16 vCPUs (AMD EPYC).", "r²SCAN+rVV10 single point on a slab in our DFT code, with a search for lower electronic states, 2 runs (72 to 74 atoms): 68 to 325 s each on 16 vCPUs (AMD EPYC).", "optB88-vdW single point on a slab in our DFT code, with a search for lower electronic states, 2 runs (72 to 74 atoms): 23 to 254 s each on 16 vCPUs (AMD EPYC).", "RPBE single point on a slab in our DFT code, with a search for lower electronic states, 2 runs (72 to 74 atoms): 31 to 164 s each on 16 vCPUs (AMD EPYC).", "searches for saddles and their ends with a learned potential, and not DFT (74 atoms): 20 s on one shared H100.", "rev-vdW-DF2 force constants of an adsorbate by finite differences in our DFT code (74 atoms): 303 s on 16 vCPUs (AMD EPYC)."]}